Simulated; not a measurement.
{"formula": "CsTlI2", "space_group": "P4/mmm", "property": "band gap", "method": {"name": "HSE06, without phonons or spin–orbit coupling, but for the values that name the coupling", "program": "dft", "known_error": "In our tests on ten halides of Tl or Pb, HSE06 without spin–orbit coupling missed the measured gap by 0.3 eV on average, either way."}, "notes": ["HSE06's band edges were sought on its k-mesh, at points where the ground state's bands lie at or near their edges, and where its own levels pointed to a narrower gap. So a place that symmetry doesn't fix is usually taken from those bands, and is only rough.", "The change that spin–orbit coupling makes to the gap is from HSE06 made self-consistent with it.", "In our tests on five halides of Tl or Pb, HSE06's gap with the coupling was 0.4 to 1.0 eV narrower than the measured one.", "Coordinates of k are in the reciprocal axes of the conventional cell."], "structure": {"cell": {"a": 4.349, "c": 8.749}, "sites": [["Cs", "1a", 0, 0, 0], ["Tl", "1b", 0, 0, 0.5], ["I", "2h", 0.5, 0.5, 0.2673]], "relaxed_in": "r²SCAN+rVV10", "starting_structure": "a calculated one from the Alexandria database"}, "values": {"band_gap_eV": 3.4, "gap_type": "indirect", "valence_top_at": "near k = (0.17, 0.17, 0.44)", "conduction_bottom_at": "A", "least_direct_gap_eV": 3.84, "least_direct_gap_at": "Z", "band_gap_with_spin_orbit_eV": 2.93, "least_direct_gap_with_spin_orbit_eV": 3.31}, "ground_state": {"method": "r²SCAN+rVV10", "program": "dft", "energy_above_hull_meV_per_atom": 20, "band_gap_eV": 2.97, "band_gap_with_spin_orbit_eV": 2.46, "magnetic_order": "none"}, "run_times": {"this_property": ["HSE06 single point with band energies, 2 runs (4 atoms): 5 s (32 k-points, bands at 1 k-point) and 6 s (64 k-points, bands at 3 k-points) on 16 vCPUs (AMD EPYC).", "HSE06+SOC single point with band energies (4 atoms, 32 k-points, bands at 1 k-point): 27 s on 16 vCPUs (Intel Xeon).", "Together these used 10 vCPU-minutes."]}}